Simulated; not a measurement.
{"formula": "Ga3AlP4", "space_group": "P-43m", "property": "a dopant's or impurity's charge states, levels and formation energy", "of": {"defect": "Sc on Al's site"}, "series": ["Guests on Al's site in Ga3AlP4 (P-43m)", "Sc on Al's site in different crystals"], "results": {"r²SCAN": {"method": {"name": "r²SCAN supercell at one k-point, searched from several starting structures in PBEsol, corrected for its size, and set against HSE06's band edges, with the energies of the states that are stable or nearly so from a larger supercell of 96 atoms", "program": "VASP 6.6.1 for the supercells and the alignment of the band edges, and our DFT code for the host's permittivities, gap in HSE06 and competing phases, with our own scripts for the search, the relaxations and the size correction", "known_error": "As it's run here, against 16 measured levels of s and p elements on a site (12 in Si or Ge), this method was 0.09 eV off on average, or 7% of the gap (34% at worst), where guessing mid-gap is 31% off. That passed our mark. It gave no value for 2 more. The tests of the method as it's run here weren't blind: the calculation, and our rules for which values count, were refined after results on those cases had been seen, though nothing was fitted to them. Formation energies were checked only for 8 interstitial 3d metals in Si, and were 0.43 eV (16%) from measured ones on average, and mostly too low.", "formation_energies": "They are VASP's, all lowered by 0.03 eV, which is our DFT code's difference from it on single points at a charge of 0, each with its own elements. That is because VASP's PAW files here are lighter."}, "values": {"host_band_gap_in_HSE06_eV": 2.29, "stable_charges": [0], "transition_levels": [], "formation_energy_with_fermi_level_at_valence_band_top_eV": {"0": 1.82, "-1": 4.19, "-2": 6.93}, "formation_energy_with_fermi_level_in_mid_gap_eV": 1.82, "growth_for_these_energies": {"favours_the_defect": "most", "chemical_potentials_from_elements_at_0_K_eV": {"Sc": -2.35, "Al": -0.44}, "in_equilibrium_with": ["solid AlP from the Materials Project", "solid ScP from the Materials Project"]}}, "bader_charges": {"method": "Bader's partition of r²SCAN's density in our DFT code, on VASP's structures and spins, in units of e. They are usually much smaller than formal charges.", "by_the_cell's_charge": {"0": {"guest": 1.72, "atom_that_it_replaces": 2.21, "nearest_neighbours": [{"element": "P", "count": 4, "mean_charge": -1.13, "in_the_perfect_crystal": -1.24}]}}}, "second_code": {"method": "Our DFT code repeated the stable states in r²SCAN as single points on VASP's structures and spins, with its own PAW files and its own energies of the elements. It then searched each for a lower electronic state, with the spin free and the atoms held. The structures, the band edges, any change in a larger supercell and any hydrogen-like estimate are taken from the first calculation, so those aren't checked.", "formation_energy_from_the_elements_in_mid_gap": {"VASP_eV": -0.04, "dft_eV": -0.08}, "search_by_charge": {"0": "It found no state more than 0.05 eV lower."}}}, "HSE06": {"method": {"name": "HSE06 supercell at one k-point, with the atoms relaxed from where r²SCAN left them after a search in PBEsol, and corrected for its size, with r²SCAN's changes of energy in a larger supercell of 96 atoms", "program": "Our DFT code, after the semilocal runs in VASP 6.6.1, with our own scripts for the search, the relaxations and the size correction", "known_error": "As it's run here, against 18 measured levels of s and p elements on a site (13 in Si or Ge), this method was 0.08 eV off on average, or 9% of the gap (36% at worst), and mostly too high, where guessing mid-gap is 32% off. That passed our mark. The tests of the method as it's run here weren't blind: the calculation, and our rules for which values count, were refined after results on those cases had been seen, though nothing was fitted to them."}, "values": {"host_band_gap_eV": 2.29, "stable_charges": [0], "transition_levels": []}}, "DD-RSH-CAM": {"method": {"name": "DD-RSH-CAM supercell at one k-point, with the atoms relaxed from where r²SCAN left them after a search in PBEsol, and corrected for its size, with r²SCAN's changes of energy in a larger supercell of 96 atoms", "program": "Our DFT code, after the semilocal runs in VASP 6.6.1, with our own scripts for the search, the relaxations and the size correction", "known_error": "As it's run here, against 16 measured levels of s and p elements on a site (13 in Si or Ge), this method was 0.10 eV off on average, or 10% of the gap (42% at worst), and mostly too high, where guessing mid-gap is 31% off. That passed our mark. It gave no value for 2 more. The tests of the method as it's run here weren't blind: the calculation, and our rules for which values count, were refined after results on those cases had been seen, though nothing was fitted to them."}, "values": {"host_band_gap_eV": 2.37, "stable_charges": [0], "transition_levels": []}}}, "agreement": "The functionals r²SCAN, HSE06 and DD-RSH-CAM agree that this defect stays neutral, with no donor or acceptor level. These results aren't independent: the hybrids start from r²SCAN's structures and spins, or from each other's, and try no other charge, and r²SCAN takes HSE06's band edges.", "formation_energy_from_the_elements_in_mid_gap": {"about": "The guest comes from its element at 0 K, and any atom that it replaces returns to its own, so no compound limits their chemical potentials. The Fermi level is in the middle of HSE06's gap, and each method has its own lowest charge there. The elements have r²SCAN's structures and magnetic orders in each method, but for weak moments and moves worth under 0.05 eV, and any change that r²SCAN found in a larger supercell is added in each. Unless it's noted otherwise, the r²SCAN and rev-vdW-DF2 values are VASP's, shifted by our DFT code's difference from it on single points in r²SCAN. The HSE06 value comes from the same code and supercells as its levels, with no dispersion forces. The rev-vdW-DF2 value comes from single points in VASP on r²SCAN's structures and spins, at each charge within 0.5 eV of the lowest in r²SCAN. HSE06's and rev-vdW-DF2's formation energies haven't been checked against measurements. HSE06's value rests on elemental Sc, and a hybrid is poorly suited to a metal with partly filled d bands.", "r²SCAN": {"program": "VASP, shifted towards our DFT code", "charge": 0, "energy_eV": -0.08}, "HSE06": {"program": "our DFT code", "charge": 0, "energy_eV": -0.1, "by_charge_with_fermi_level_at_valence_band_top_eV": {"0": -0.1}}, "rev-vdW-DF2": {"program": "VASP, shifted towards our DFT code", "charge": 0, "energy_eV": 0.13}, "agreement": {"on_the_sign": "too near zero to tell", "spread_eV": 0.23, "spread_as_percent_of_the_mean_size": 223}}, "explaining_quantities": {"about": "These are for the first supercell, and the charges that came out stable, except those whose energy is only an estimate. Each functional relaxes from the last one's structure, and stops once it's predicted to gain under 8 meV more (16 in r²SCAN, after its first step), so distances may be a few hundredths of an Å off its own minimum, or still the last one's. One k-point can split bonds that should be equal, by as much as 6% for a soft centre in a narrow gap, and so a splitting of that size doesn't show a real distortion. A guest's move off its site may be false too. Orbitals are Kohn–Sham ones at the supercell's one k-point, which misses the band edges, and count from that functional's own valence-band top with no correction for the cell's charge, so they aren't transition levels. The nearest atoms needn't all be bonded.", "host_band_edges_on_r²SCAN's_structure_with_the_mean_potentials_aligned": {"r²SCAN": {"valence_band_top_eV": 0.0, "conduction_band_bottom_eV": 1.89}, "HSE06": {"valence_band_top_eV": -0.26, "conduction_band_bottom_eV": 2.03}}, "host_static_permittivity_in_r²SCAN_principal_values": [10.9, 10.9, 10.9], "r²SCAN": {"moments_and_shares": "within VASP's atomic spheres", "nearest_atoms_of_the_replaced_atom_Å": {"P": [2.36, 2.36, 2.36, 2.36]}, "by_charge": {"0": {"no_atom_moved_in_this_functional": true, "nearest_atoms_Å": {"P": [2.5, 2.5, 2.51, 2.51]}, "guest_off_its_site_Å": 0.02, "largest_move_of_a_host_atom_Å": 0.15, "the_cell's_moment_μB": 0, "highest_filled_orbital": {"eV": -0.59, "percent_on_the_guest": 9}, "lowest_empty_orbital": {"eV": 1.95, "percent_on_the_guest": 43}}}}, "HSE06": {"moments_and_shares": "Hirshfeld's and Voronoi's, in our DFT code", "nearest_atoms_of_the_replaced_atom_Å": {"P": [2.36, 2.36, 2.36, 2.36]}, "by_charge": {"0": {"no_atom_moved_in_this_functional": true, "nearest_atoms_Å": {"P": [2.5, 2.5, 2.51, 2.51]}, "guest_off_its_site_Å": 0.02, "largest_move_of_a_host_atom_Å": 0.15, "the_cell's_moment_μB": 0, "highest_filled_orbital": {"eV": -0.64, "percent_on_the_guest": 4}, "lowest_empty_orbital": {"eV": 2.42, "percent_on_the_guest": 15}}}}, "DD-RSH-CAM": {"moments_and_shares": "Hirshfeld's and Voronoi's, in our DFT code", "nearest_atoms_of_the_replaced_atom_Å": {"P": [2.35, 2.35, 2.35, 2.35]}, "by_charge": {"0": {"nearest_atoms_Å": {"P": [2.51, 2.51, 2.52, 2.52]}, "guest_off_its_site_Å": 0.01, "largest_move_of_a_host_atom_Å": 0.17, "the_cell's_moment_μB": 0, "highest_filled_orbital": {"eV": -0.62, "percent_on_the_guest": 4}, "lowest_empty_orbital": {"eV": 2.57, "percent_on_the_guest": 11}}}}}, "structure": {"host": {"relaxed_in": "r²SCAN", "relaxed_by": "our DFT code", "cell": {"a": 5.459}, "sites": [["Ga", "3c", 0, 0.5, 0.5], ["Al", "1a", 0, 0, 0], ["P", "4e", 0.25, 0.25, 0.25]], "starting_structure": "an ordered model of a disordered alloy, made by putting other elements into a structure from the Materials Project or the Crystallography Open Database and relaxing it with the learned potential PET-OMat"}, "defect_in_r²SCAN": {"supercell_vectors_Å": [[-5.459, -5.459, 5.459], [-5.459, 5.459, 5.459], [-5.459, 0.0, -10.919]], "the_16_nearest_atoms_from_the_guest_by_charge_Å": {"0": [["P", 1.45, 1.44, 1.45], ["P", -1.45, 1.44, -1.45], ["P", -1.43, -1.48, 1.43], ["P", 1.43, -1.48, -1.44], ["Ga", -2.75, -0.03, 2.74], ["Ga", 2.75, -0.03, -2.74], ["Ga", 2.76, 2.74, 0.0], ["Ga", -2.76, 2.74, -0.01], ["Ga", 0.0, 2.75, 2.76], ["Ga", 2.75, -0.02, 2.76], ["Ga", 0.0, 2.75, -2.77], ["Ga", -2.76, -0.02, -2.76], ["Ga", 2.75, -2.78, 0.0], ["Ga", -2.75, -2.79, 0.0], ["Ga", 0.0, -2.79, 2.76], ["Ga", 0.0, -2.79, -2.76]]}}}, "notes": {"on all the methods": ["Charges from +4 to −4 were calculated, in a supercell of 48 atoms whose images lie 9.5 Å apart. There, at one mean-value k-point, away from Γ, VASP relaxed 50 defect structures with PBEsol, and then, with r²SCAN, the best at each charge that the defect held. A relaxation stops, often at its first step in the second functional, once it is predicted to gain under 4 meV more in the first or 8 meV in the second (16 after its first step), and that gain is counted. One that runs out of steps may have up to 50 meV left. The size correction (after Kumagai and Oba) uses a static permittivity of 10.9. Of the structures in PBEsol, 12 began from random distortions, at charges of 0, −1 and −2. Where PBEsol left other forms near the best there, the lowest few were relaxed in r²SCAN too. Last, two in PBEsol began from the best structure of a nearby charge. That stage found no clearly lower state that is counted.", "An electron that might trap itself beside it wasn't sought.", "Only the nearest neighbours are listed, so longer bonds may be left out.", "Every value leaves out spin–orbit coupling, which in r²SCAN narrows the host's gap by 0.02 eV (1%).", "The host was relaxed with its symmetry kept. On a coarser k-mesh that both codes took, VASP's gap with the supercell's PAW files differs from our DFT code's in HSE06 by +0.000 eV (+0.0%), and in DD-RSH-CAM by +0.007 eV (+0.3%).", "DD-RSH-CAM's share of exact exchange comes from the electronic permittivity in r²SCAN, and wasn't made self-consistent. Fitted to the screening in the random-phase approximation on r²SCAN's bands, its inverse range is 1.25 Å⁻¹.", "The search can still miss a lower structure. In 91 settled defects of a random sample, twelve further random starting structures at each charge that they held lowered the least energy at some Fermi level by over 0.1 eV in 11, in r²SCAN's first supercell. The median of those falls was 0.4 eV (17% of the gap), and the largest 1.9 eV. Counting unstable charges too, 27 of 424 states fell by over 0.1 eV. This record's values include no such further random structures.", "To scale any error here, 0.1 eV is 4.4% of this crystal's gap in HSE06. The tests and other runs of ours that the methods' notes cite mostly used earlier builds of the programs."], "on r²SCAN": ["Aligned by the mean electrostatic potential, HSE06's valence-band top lies 0.26 eV below r²SCAN's, and its conduction-band bottom 0.14 eV above r²SCAN's, whose gap is 1.89 eV with the supercell's settings. Unless it is said below, a deep level stays put while those edges move, so its depth changes by that edge's shift.", "With r²SCAN, VASP also relaxed the states that are stable or nearly so in a larger supercell, of 96 atoms whose images lie 13.4 Å apart, and corrected them likewise. That changed their energies by +0.02 eV at 0 and +0.07 eV at −1. The results include those changes, while the structures are the first cell's. Any other charge takes the change of the nearest one that was repeated. Counting from the valence-band top, the first cell alone gave no level in the gap.", "The defect is neutral at every Fermi level, with no level in the gap. No negative state was found to be stable in the gap (though the crossing (0/−1) lies only 0.08 eV inside the conduction band).", "At a charge of 0, it has 4 P at 2.51 Å, where Al had 4 P at 2.36 Å.", "These energies put the crystal 3 meV per atom above its competing phases of other formulas, which is within the functional's error, so it is taken as level with them, which narrows the chemical potentials' range or fixes them.", "Where Sc has a partly filled d or f shell, its levels are less sure, since r²SCAN misplaces such a shell.", "These numbers aren't settled, and are only for information. With the Fermi level at the valence-band top, the formation energy came out at 5.66 eV at a charge of +4.", "With the Fermi level at the valence-band top, the formation energy is 4.10 eV at a charge of +3, 3.71 eV at +2, 2.84 eV at +1, 10.07 eV at −3 and 13.23 eV at −4. By these runs those charges are never stable, and in a larger cell the defect may not keep them.", "At a charge of −2, where it isn't stable, the last carriers may be the band's own, which only so small a cell holds near the defect.", "The chemical potentials rest on energies at 0 K in r²SCAN, by our DFT code, of the elements, the host and any competing phases, each relaxed within its symmetry and searched for lower magnetic states in small cells. Those phases were picked from lists of known and predicted crystals by earlier calculations and learned potentials' estimates, so one may have been missed. Unmeasured cells that seem to be only the host with a little of the guest weren't counted.", "The formation energy depends only on the difference between the two chemical potentials, and other pairs may give the same."], "on HSE06": ["Our DFT code then relaxed the perfect cell and nine of the defect's structures in HSE06, on the same lattice. The perfect cell's atoms hardly moved. The valence-band top and the gap of 2.29 eV are HSE06's by our DFT code for the crystal's own cell, whose atoms were relaxed likewise, but on a k-mesh and with its symmetry kept. That hardly changed the gap.", "At each structure's end our DFT code searched for a lower electronic state, with the net spin free. The atoms were held in that search, so it can miss a state that is lower only once they have moved. For the states that count it found none more than 0.03 eV lower.", "With r²SCAN, VASP also relaxed the states that are stable or nearly so in a larger supercell, of 96 atoms whose images lie 13.4 Å apart, and corrected them likewise. That changed their energies by +0.02 eV at 0 and +0.07 eV at −1. HSE06 wasn't run in that cell, and its energies at those charges are given the same changes. Any other charge takes the change of the nearest one that was repeated.", "The defect is neutral at every Fermi level, with no level found in the gap. No positive state was found to be stable in the gap. No negative state was found to be stable in the gap (though the crossing (0/−1) lies only 0.16 eV inside the conduction band).", "Counting from the valence-band top, the study from r²SCAN's energies, in the same gap, has no level in the gap.", "At a charge of 0, it has 4 P at 2.51 Å, where Al had 4 P at 2.36 Å.", "The defect's own relaxation in HSE06 gained 0.04 eV at +4, 0.01 eV at +3, 0.03 eV at +2, 0.02 eV at +1, 0.00 eV at 0, 0.00 eV at −1, 0.00 eV at −2, 0.00 eV at −3 and 0.00 eV at −4.", "Where Sc has a partly filled d or f shell, its levels are less sure, since its starting structures and spins come from semilocal functionals, and a hybrid too can misplace such a shell."], "on DD-RSH-CAM": ["Our DFT code then relaxed the perfect cell and nine of the defect's structures in DD-RSH-CAM, on the same lattice. The perfect cell's atoms moved by up to 0.01 Å, which gained 0.01 eV, and the defect's structures were given the same moves beforehand. The valence-band top and the gap of 2.38 eV are DD-RSH-CAM's by our DFT code for the crystal's own cell, whose atoms were relaxed likewise, but on a k-mesh and with its symmetry kept. That widened the gap by 0.01 eV. DD-RSH-CAM's share of exact exchange falls from 100% at short range to 11% at long range, which is the inverse of the crystal's electronic permittivity, and is half way between at 0.4 Å.", "At each structure's end our DFT code searched for a lower electronic state, with the net spin free. The atoms were held in that search, so it can miss a state that is lower only once they have moved. For the states that count it found none more than 0.03 eV lower.", "With r²SCAN, VASP also relaxed the states that are stable or nearly so in a larger supercell, of 96 atoms whose images lie 13.4 Å apart, and corrected them likewise. That changed their energies by +0.02 eV at 0 and +0.07 eV at −1. DD-RSH-CAM wasn't run in that cell, and its energies at those charges are given the same changes. Any other charge takes the change of the nearest one that was repeated.", "The defect is neutral at every Fermi level, with no level found in the gap. No positive state was found to be stable in the gap. No negative state was found to be stable in the gap (though the crossing (0/−1) lies only 0.14 eV inside the conduction band).", "Counting from the valence-band top, the study from r²SCAN's energies, in HSE06's gap of 2.3 eV, has no level in the gap.", "At a charge of 0, it has 4 P at 2.52 Å, where Al had 4 P at 2.35 Å.", "In DD-RSH-CAM some of the charge is in a band at a charge of −4, so that state is left out.", "The defect's own relaxation in DD-RSH-CAM gained 0.04 eV at +4, 0.02 eV at +3, 0.04 eV at +2, 0.03 eV at +1, 0.01 eV at 0, 0.01 eV at −1, 0.01 eV at −2 and 0.01 eV at −3.", "Where Sc has a partly filled d or f shell, its levels are less sure, since its starting structures and spins come from semilocal functionals, and a hybrid too can misplace such a shell."]}, "run_times": ["HSE06 single point, with a search for lower states, in our DFT code (48 atoms): 96 s on 8 vCPUs (AMD EPYC).", "HSE06 relaxation, with a search for lower states, in our DFT code, 10 runs (48 atoms): 35 to 317 s each on 8 vCPUs (AMD EPYC, Intel Xeon).", "HSE06 band edges of the host in our DFT code (8 atoms): 6 s on 16 vCPUs (AMD EPYC).", "HSE06 relaxation of the host's own cell in our DFT code (8 atoms): 9 s on 8 vCPUs (AMD EPYC).", "HSE06 band edges of the host in our DFT code (8 atoms): 7 s on 8 vCPUs (AMD EPYC).", "DD-RSH-CAM single point, with a search for lower states, in our DFT code (48 atoms): 88 s on 8 vCPUs (AMD EPYC).", "DD-RSH-CAM relaxation, with a search for lower states, in our DFT code, 10 runs (48 atoms): 55 to 418 s each on 8 vCPUs (AMD EPYC, Intel Xeon).", "DD-RSH-CAM band edges of the host in our DFT code (8 atoms): 7 s on 16 vCPUs (AMD EPYC).", "DD-RSH-CAM relaxation of the host's own cell in our DFT code (8 atoms): 35 s on 8 vCPUs (Intel Xeon).", "DD-RSH-CAM band edges of the host in our DFT code (8 atoms): 15 s on 8 vCPUs (AMD EPYC).", "HSE06 single point of a reference in our DFT code, 2 runs (1 to 2 atoms): 11 to 18 s each on 8 vCPUs (AMD EPYC).", "r²SCAN single point, with a search for lower states, in our DFT code, 2 runs (48 atoms): 23 to 35 s each on 8 vCPUs (AMD EPYC, Intel Xeon).", "r²SCAN single point of a reference in our DFT code, 2 runs (1 to 2 atoms): 7 s each on 8 vCPUs (AMD EPYC, Intel Xeon)."]}